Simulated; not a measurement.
{"formula": "LiAgInF6", "space_group": "P4_2nm", "property": "refractive index and optical absorption", "method": {"name": "r²SCAN by independent particles, moved to HSE06's gap, without excitons, local fields, phonons or spin–orbit coupling", "program": "dft", "known_error": "We have no test on magnets, and in our tests on 54 other crystals with direct gaps over 1.2 eV, it missed the refractive index measured below the gap by 3% on average."}, "notes": ["Spin–orbit coupling, which is left out, may change the gap and this spectrum.", "The onsets share the error of HSE06's gap. We have no test on such magnets, and in our tests on 44 magnetic insulators of 3d metals HSE06 missed the measured gap by 0.7 eV on average.", "The remaining notes are on the crystal's structure and ground state.", "r²SCAN can choose the wrong magnetic order, or give one to a crystal that really has none."], "caution": "Some of these results are doubtful; see the notes after them.", "values": {"refractive_index_at_long_wavelengths": 1.61, "electronic_permittivity": 2.6, "refractive_index_at_589_nm": 1.67, "refractive_index_at_589_nm_by_polarisation": {"across c": 1.71, "along c": 1.59}, "birefringence_at_long_wavelengths": 0.066, "birefringence_at_589_nm": 0.113, "abbe_number": null, "onset_of_direct_absorption_at_1_per_μm_eV": 2.67, "onset_above_band_gap_eV": 0.04, "onset_of_direct_absorption_at_10_per_μm_eV": 3.22, "direct_absorption_at_589_nm_per_μm": 0, "efficiency_of_an_ideal_solar_cell_0.5_μm_thick_by_direct_absorption_percent": 3.5}, "structure": {"cell": {"a": 4.791, "c": 10.173}, "sites": [["Li", "2a", 0, 0, 0], ["Ag", "2a", 0, 0, 0.3245], ["In", "2a", 0, 0, 0.6529], ["F", "4c", 0.1925, 0.1925, 0.8195], ["F", "4c", 0.1983, 0.1983, 0.1453], ["F", "4c", 0.2082, 0.2082, 0.5026]], "relaxed_in": "r²SCAN", "starting_structure": "a calculated one from the Alexandria database"}, "ground_state": {"method": "r²SCAN", "program": "dft", "energy_above_hull_meV_per_atom": 49, "magnetic_order": "antiferromagnetic"}, "notes_on_the_results": {"notes": ["Every transition is moved up by 1.81 eV, which makes the least direct gap 2.65 eV, as in HSE06. That is also its band gap, to within 0.02 eV.", "The transition across r²SCAN's least direct gap is forbidden or nearly so: its Kane energy 2|p|²/m is under 0.01 eV. No transition at that point up to 3.0 eV higher has a mean Kane energy of 1 eV.", "Some polarisation reaches 1 per μm at 2.65 eV, and each has done so by 3.20 eV. But they don't all reach it at once until 4.05 eV. By axis, it is first reached at 2.72 eV across c and 2.66 eV along c.", "Up to 10 eV, the mean ε₂, smoothed by 0.1 eV, has peaks of 2.9 at 3.3 eV, 1.6 at 5.3 eV and 1.6 at 6.2 eV.", "The mean index rises by 0.0740 from 656 to 486 nm, for an Abbe number of 9.0, which doesn't count, since the crystal absorbs at or near those wavelengths.", "Sunlight (AM1.5G) offers 4.6 mA/cm² above the band gap of 2.64 eV, of which a film 500 nm thick on a mirror, with no reflection at its front, absorbs 1.6. With only the radiative loss of a perfect absorber with that gap, a film's efficiency would be 3.5%. That is as uncertain as the absorption near the edge.", "The shift exceeds the gap that it corrects, so the strength of the absorption near the edge is uncertain. Where that absorption is strong, the index is uncertain too, even at long wavelengths. In a magnet one shift for all transitions is crude, and those within an ion's own shell, which colour many such crystals, are missing.", "The order of its spins splits polarisations that the given structure makes alike, so the spread of the onsets is unsure, and the birefringence may owe something to that order.", "The remaining notes are on the crystal's structure and ground state.", "Without a U, the gap in r²SCAN of a compound with moments on an open d shell can be several times too narrow."]}, "run_times": {"this_property": ["HSE06 single point with band energies (36 atoms, 20 k-points, bands at 7 k-points, spin-polarised): 3.2 min on 32 vCPUs (Intel Xeon).", "r²SCAN single point with independent-particle optics (36 atoms, 96 k-points, 257 bands, k·p interpolation between the k-points, spin-polarised): 4.5 min on 16 vCPUs (Intel Xeon).", "r²SCAN single point with independent-particle optics (36 atoms, 96 k-points, 1 k-point for the optics, 46 empty bands, spin-polarised): 2.2 min on 16 vCPUs (Intel Xeon).", "Together these used 3.5 vCPU-hours."]}}